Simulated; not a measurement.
{"formula": "Cs2Cd3ScF12", "space_group": "R-3m", "property": "orbital make-up of the electronic states", "method": {"name": "r²SCAN, with Löwdin's projections of the states", "program": "our DFT code", "known_error": "In our tests on 61 crystals, our DFT code and VASP agreed within 0.05 eV on a centre and 1 point on a share nine times in ten, but another choice of orbitals often changes a share by 10 to 60% of itself, and typically moves a centre by 0.1 eV, or by 0.3 for an early metal's d and 0.7 for a metal's p."}, "notes": ["Our DFT code projects the states on free atoms' orbitals, made orthogonal by Löwdin's method, and our own script averages over energy, so counts and shares are approximate.", "A shell's centre is the mean energy of the middle 80% of its filled states, over all its element's atoms, and its marks are the means around their 10% and 90% points. Its count includes its share of the bonds, so a formally empty shell has one too.", "What a shell has below the lowest energy that is counted, as in the 2s bands of N, O and F, is left out, so its count can be short.", "In our tests against measurement (in arXiv:1505.05245 and arXiv:2007.11150), r²SCAN put the d states of Zn and Cd 1.6 to 3.2 eV too high.", "Energies are from the Fermi level, and states are counted down to −12 eV, or −17 for Cs 5p and Cd 4d. A shell may have gaps between its marks, so its centre is a mean and needn't be a level. Weight in a distant band can pull a mark far out, and the centre too.", "Densities of states are of both spins, and are converged to about 5%, except beside narrow peaks and in dips. Those at the Fermi level are averaged over about 0.1 eV, so beside a steep edge they take in its tail.", "The empty d shell of Cs isn't projected on, though those of Ca, Sr and Ba are. So the other atoms' figures take in part of that weight, and can read up to about a fifth higher than they would beside one of those three.", "The rest of the states lies in shells that aren't named, such as most elements' outer s, or in no orbital, as between the atoms. Most metals' empty p shells aren't projected on, so their neighbours' counts and shares take in part of that weight.", "The d shell of Sc is wide enough to take in part of the neighbours' states, so its weight in the filled states and at the Fermi level can be too high.", "These states are calculated without spin–orbit coupling, which would split Cs 5p.", "The remaining notes are on the crystal's structure and ground state.", "r²SCAN can give a metal moments that are too large, or that the real one lacks, and can choose the wrong order."], "caution": "The crystal's structure or ground state is in some doubt; see the notes after the results.", "values": {"filled_shells": {"Cs 5p": {"electrons_per_atom": 6.0, "centre_eV": -5.3, "lower_mark_eV": -5.5, "upper_mark_eV": -5.0}, "Cd 4d": {"electrons_per_atom": 9.9, "centre_eV": -5.07, "lower_mark_eV": -5.8, "upper_mark_eV": -2.3}, "Sc 3d": {"electrons_per_atom": 1.0, "centre_eV": -2.47, "lower_mark_eV": -3.9, "upper_mark_eV": -1.5}, "F 2p": {"electrons_per_atom": 5.7, "centre_eV": -1.8, "lower_mark_eV": -3.9, "upper_mark_eV": -0.8}}, "states_at_the_fermi_level_per_eV_per_atom": 0.12, "mean_states_per_eV_per_atom_in_ranges_from_the_fermi_level": {"−1.5 to 0 eV": 1.21, "−0.3 to 0 eV": 0.37, "0 to 0.3 eV": 0.13, "0 to 1.5 eV": 0.037}, "shares_at_the_fermi_level_percent": {"F 2p": 74, "Cd 4d": 24, "the rest": 1}, "states_at_the_fermi_level_per_eV_per_atom_of_its_element": {"Cd 4d": 0.17, "Sc 3d": 0.002, "F 2p": 0.13}}, "structure": {"cell": {"a": 7.815, "c": 19.488}, "sites": [["Cs", "6c", 0, 0, 0.3557], ["Cd", "9d", 0.5, 0, 0.5], ["Sc", "3a", 0, 0, 0], ["F", "18h", 0.1238, 0.8762, 0.9431], ["F", "18h", 0.1306, 0.8694, 0.1997]], "relaxed_in": "r²SCAN", "starting_structure": "a calculated one from the Alexandria database"}, "ground_state": {"method": "r²SCAN", "program": "our DFT code", "energy_above_hull_meV_per_atom": 41, "magnetic_order": "ferromagnetic", "kind_of_order_is_decided_in_this_method": false}, "notes_on_the_results": {"notes": ["Within 1.5 eV of the Fermi level the density of states, per eV and atom and averaged over about 0.1 eV, is highest (3.13) at −1.40 eV. It stays above half of that from −1.78 to −1.18 eV, which reaches beyond those 1.5 eV. Within 1.5 eV of the Fermi level it is lowest (0.000) at the upper end of that range.", "The remaining notes are on the crystal's structure and ground state.", "The magnetic order is undecided, since a rougher run with opposed spins, which are slight within the atomic spheres, ended near or below parallel spins and wasn't followed up.", "The crystal's carriers and moments are those of holes in its anions' p bands. A functional without exact exchange spreads such holes too far, and so can a hybrid on the same symmetric structure. A real crystal would probably trap them, on single anions or in bonds between two, and not be a magnetic metal."]}, "run_times": {"this_property": ["Our DFT code, r²SCAN single point with density of states (18 atoms, 6×6×6 k-mesh, 11×11×11 k-mesh for the density of states, spin-polarised): 88 s on 16 vCPUs (Intel Xeon)."]}}